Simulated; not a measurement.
{"formula": "Ir2S3", "space_group": "Pbcn", "property": "relaxed structure and ground state", "method": {"name": "rev-vdW-DF2", "program": "VASP 6.6.1", "in_general": "The crystal is relaxed with density functional theory in VASP, a plane-wave PAW code, using rev-vdW-DF2, a nonlocal van der Waals functional, with spin. DFT starts from a learned potential's guess (PET-MAD or PET-OMat) where that lies near the starting structure, and from the starting structure too where the guess goes far. A few collinear magnetic orders are tried wherever a moment survives, and the relaxation keeps the starting symmetry unless such an order lowers it. All this is at 0 K, for perfectly ordered crystals, without zero-point energy, spin–orbit coupling or a Hubbard U. VASP gives the energies, forces and stresses, and our own optimiser moves the atoms and the cell, with the stress corrected for the finite cutoff."}, "values": {"volume_Å3_per_atom": 15.86, "density_g_per_cm3": 10.06, "formation_energy_eV_per_atom": -0.436, "band_gap_eV": 0.76, "least_direct_gap_eV": 0.81, "magnetic_order": "none"}, "structure": {"cell": {"a": 8.502, "b": 6.043, "c": 6.176}, "sites": [["Ir", "8d", 0.1085, 0.2491, 0.0298], ["S", "4c", 0, 0.5446, 0.25], ["S", "8d", 0.1502, 0.1093, 0.3906]], "relaxed_in": "rev-vdW-DF2", "starting_structure": "a calculated one from the Materials Project", "before_relaxation": {"space_group": "Pbcn", "cell": {"a": 8.514, "b": 6.04, "c": 6.175}, "sites": [["Ir", "8d", 0.108, 0.2492, 0.0296], ["S", "4c", 0, 0.5447, 0.25], ["S", "8d", 0.1501, 0.1094, 0.3911]]}}, "notes_on_the_results": {"notes": ["Relaxed Ir₂S₃: space group Pbcn, 20 atoms in the primitive cell, 15.86 Å³ per atom, 10.06 g/cm³", "Neighbours: Ir has 6 S at 2.32 to 2.43 Å [IrS₆ octahedron, angles 78 to 109°]. S1 has 4 Ir (2 at 2.32 and 2 at 2.43 Å). S2 has 4 Ir (1 at 2.36, 1 at 2.38 and 2 at 2.41 Å). The shortest Ir–Ir distance is 3.29 Å.", "Formation energy: −0.436 eV per atom, from fcc Ir (space group Fm-3m) and orthorhombic S₈ (space group Fddd).", "Magnetism: no moments survive from a start with parallel spins.", "Band gap (rev-vdW-DF2): 0.76 eV, indirect, from Γ to a point near k = (0, 0.25, 0). At their nearest, the two edges' k-points lie 0.26 Å⁻¹ apart. The least direct gap is 0.81 eV, at Γ. Here k is in the reciprocal axes of the conventional cell."]}, "run_times": {"this_calculation": ["VASP, rev-vdW-DF2 single point, 3 runs (20 atoms): from 49 s (72 k-points) to 74 s (3×3×3 k-mesh, spin-polarised, light settings) on 32 vCPUs, summing to 3.1 min.", "The learned potential PET-OMat, finite-difference Hessian to precondition DFT's relaxation (20 atoms): 9 s on 4 vCPUs (Intel Xeon).", "VASP, rev-vdW-DF2 relaxation (20 atoms, 36 k-points, 3 steps): 1.8 min on 32 vCPUs (Intel Xeon).", "VASP, rev-vdW-DF2 single point with band energies (20 atoms, 72 k-points, bands at 129 k-points): 2.8 min on 32 vCPUs (AMD EPYC).", "Together these used 4.1 vCPU-hours."]}}